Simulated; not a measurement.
{"formula": "Ti2GaN", "space_group": "P6_3/mmc", "property": "the elastic constants, and the bulk, shear and Young's moduli", "method": {"name": "small strains, starting from the crystal as relaxed in OFR2", "program": "VASP 6.6.1", "run_in": "OFR2", "as_run": ["VASP strained the relaxed crystal, in OFR2."], "in_general": "The cell is strained slightly along each independent direction, its atoms are relaxed, and the elastic constants are read from the stresses, in the ground state's own method and magnetic order. The moduli are Hill's means for a dense polycrystal at 0 K. They say how a perfect crystal gives at first, and nothing of when it yields or breaks. Our DFT code, VASP or ABINIT gives the forces and stresses, and our own scripts fit the constants to them. Outside our DFT code they also relax the atoms, and they correct VASP's stress for its cutoff."}, "notes": ["VASP strained the relaxed crystal, in OFR2."], "structure": {"cell": {"a": 2.986, "c": 13.192}, "sites": [["Ti", "4f", "1/3", "2/3", 0.5872], ["Ga", "2c", "1/3", "2/3", 0.25], ["N", "2a", 0, 0, 0]], "relaxed_in": "OFR2", "starting_structure": "a calculated one from the Materials Project"}, "values": {"bulk_modulus_in_GPa": 175, "shear_modulus_in_GPa": 118, "Young's_modulus_in_GPa": 290}, "notes_on_the_results": {"notes": ["Elastic constants in GPa (atoms relaxed under strains of about 2%, x along a and y in the plane of a and b): C₁₁ = 330, C₁₂ = 89.2, C₁₃ = 108, C₃₃ = 303, C₄₄ = 128.", "A polycrystal, by Hill's mean: bulk modulus 175 GPa, shear modulus 118 GPa, Young's modulus 290 GPa, Poisson's ratio 0.22."]}, "run_times": {"this_calculation": ["The learned potential PET-OMat, finite-difference Hessian to precondition DFT's relaxation, 4 runs (8 atoms): 8 to 9 s each on 4 vCPUs (Intel Xeon), summing to 34 s.", "VASP, OFR2 relaxation in a fixed cell for the elastic constants, 2 runs (8 atoms, 3,174 k-points, 3 steps): 10 min each on 16 vCPUs (Intel Xeon).", "VASP, OFR2 relaxation in a fixed cell for the elastic constants, 2 runs (8 atoms, 3,174 k-points, 3 steps): 33 to 84 min each on 32 vCPUs.", "Together these used 68 vCPU-hours."]}}